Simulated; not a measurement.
{"formula": "TiSn9O20", "space_group": "C2/m", "property": "point defect", "of": {"defect": "Al on Sn's site", "site": ["Sn", "2c", 0, 0, 0.5]}, "method": {"name": "HSE06 supercell at one k-point, with the atoms held where r²SCAN left them after a search in PBEsol, and corrected for its size", "program": "VASP 6.6.1, with our DFT code for the band gap and the permittivities, and pydefect 0.10.1 for the correction", "known_error": "Only two deep acceptors' levels were checked, which were 0.06 and 0.13 eV deeper than measured; it binds localised holes less deeply than our study in r²SCAN, by up to 2 eV in the widest gaps."}, "notes": ["Charges from +1 to −1 were calculated, in a supercell of 90 atoms whose images lie 10.0 Å apart. There, at one mean-value k-point, away from Γ, VASP relaxed ten defect structures with PBEsol, and then, with r²SCAN, the best at each charge that the defect held. A relaxation stops, often at its first step in the second functional, once it is predicted to gain under 4 meV more in the first or 8 meV in the second, and that gain is counted. One that runs out of steps may have up to 50 meV left. The size correction (after Kumagai and Oba) uses a static permittivity of 12.7 to 17.0 by axis. Of three sites it is on the one that is lowest at a charge of −1, by 0.05 and 0.07 eV in PBEsol. Its other charges were started only there, and on another site its levels may differ. Of the five sites that Sn has, only three were calculated.", "But for a few atoms, the crystal's cell is nearly 5 copies of a smaller one. The smaller cell's bands and phonon branches are folded into this one's zone, so a gap may be direct, or a state or mode lie at Γ, only by that folding.", "Only the nearest neighbours are listed, so longer bonds may be left out.", "In such a compound of Ti, HSE06's gap may be too wide as well as too narrow, and the levels' depths err with it.", "The remaining notes are on the crystal's structure and ground state.", "The gap in r²SCAN is typically 20 to 30% too narrow, by our tests."], "caution": "Some of these results are doubtful; see the notes after them.", "values": {"host_band_gap_eV": 3.27, "stable_charges": [0, -1], "further_charges_may_be_stable": true, "transition_levels": [{"charges": "0/-1", "above_valence_band_eV": 0.76, "below_conduction_band_eV": 2.51}]}, "structure": {"cell": {"a": 14.379, "b": 6.705, "c": 7.425, "beta": 92.48}, "sites": [["Ti", "2a", 0, 0, 0], ["Sn", "2c", 0, 0, 0.5], ["Sn", "4i", 0.1976, 0, 0.1988], ["Sn", "4i", 0.1994, 0, 0.7015], ["Sn", "4i", 0.3992, 0, 0.4013], ["Sn", "4i", 0.4012, 0, 0.9022], ["O", "4g", 0, 0.2987, 0], ["O", "4i", 0.0565, 0, 0.2469], ["O", "4i", 0.1329, 0, 0.9428], ["O", "4i", 0.2599, 0, 0.4554], ["O", "4i", 0.338, 0, 0.1451], ["O", "4i", 0.4618, 0, 0.6567], ["O", "8j", 0.1009, 0.1946, 0.5952], ["O", "8j", 0.1999, 0.3056, 0.1976]], "relaxed_in": "r²SCAN", "starting_structure": "a calculated one from the Materials Project"}, "ground_state": {"method": "r²SCAN", "program": "our DFT code", "energy_above_hull_meV_per_atom": 11, "magnetic_order": "none"}, "notes_on_the_results": {"notes": ["VASP then ran HSE06 on two of the defect's structures and on the perfect cell, with the atoms held. Those are the states that were stable in r²SCAN or might become so, and the hybrid hasn't tested any other charge. The valence-band top is the perfect cell's highest level, moved by r²SCAN's step from its k-point to the true top, and the gap of 3.3 eV is HSE06's by our DFT code. These values leave out spin–orbit coupling, which hardly changes the ground state's gap.", "As the Fermi level rises through the gap, the defect's charge goes from 0 to −1. (0/−1) lies 0.76 eV above the valence-band top and 2.51 eV below the conduction-band bottom. No positive state was found to be stable in the gap (but no starting structure put a second hole into the first one's distortion).", "Counting from the valence-band top, the study from r²SCAN's energies, in the same gap, has (0/−1) at 0.90 eV. That study's energy at a charge of 0 isn't plain r²SCAN's, whose self-interaction tends to spread a carrier. The trapped hole's energy is taken from its orbital, as calculated in the same structure without that carrier.", "At a charge of −1, it has 6 O at 1.92 to 2.01 Å, where Sn had 6 O at 2.05 to 2.08 Å. At a charge of 0, with one unpaired electron and 78% of the atoms' spin on one O, it has 6 O at 1.91 to 2.04 Å, where Sn had 6 O at 2.05 to 2.08 Å.", "At a charge of 0, HSE06 leaves a force of 0.7 eV/Å, net of any in the perfect cell, on an atom, so that state might gain up to some tenths of an eV by relaxing. With self-interaction taken out, the study in r²SCAN traps a hole 0.90 eV from the valence-band top, at a charge of 0. Methods can differ by half an eV or more on such a carrier, even on one structure."]}, "run_times": {"this_property": ["Our DFT code, r²SCAN single point (30 atoms, 36 k-points): 18 s on 4 vCPUs (Intel Xeon).", "Our DFT code, HSE06 single point (30 atoms, 36 k-points): 89 s on 16 vCPUs (AMD EPYC).", "Our DFT code, r²SCAN single point with band energies (30 atoms, 50 k-points, bands at 4 k-points): 29 s on 4 vCPUs (Intel Xeon Platinum 8488C).", "Our DFT code, r²SCAN DFPT Γ-point phonons, permittivity and Born charges with their ground state (30 atoms, 48 k-points, further k-points of its own for the field's response): 3.4 min on 16 vCPUs (AMD EPYC).", "pydefect, finite-size charge corrections, 18 runs: 2 to 5 s each on 4 vCPUs, summing to 51 s.", "Its runs, timed or not, include those on the perfect crystal, and the semilocal search for the defect's structures."]}}